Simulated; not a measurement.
{"formula": "RhSnS", "space_group": "P2_1/c", "property": "point defect", "of": {"defect": "S vacancy"}, "method": {"name": "HSE06 supercell at one k-point, with the atoms held where r²SCAN left them after a search in PBEsol, and corrected for its size", "program": "VASP 6.6.1, with our DFT code for the band gap and the permittivities, our DFT code for the step to the valence-band top, and pydefect 0.10.1 for the correction", "known_error": "Seven anion vacancies' levels were 0.5 eV from measured ones on average. Any check of this hybrid's levels against measurement, here or in the notes, used r²SCAN's step from the supercell's highest filled level to the valence-band top. None was repeated with the hybrid's own step, which is used here. That step is calculated in our DFT code, and is taken to be the same in VASP."}, "notes": ["Charges from +2 to −2 were calculated, in a supercell of 72 atoms whose images lie 11.7 Å apart. There, at one mean-value k-point, away from Γ, VASP relaxed eleven defect structures with PBEsol, and then, with r²SCAN, the best at each charge that the defect held. A relaxation stops, often at its first step in the second functional, once it is predicted to gain under 4 meV more in the first or 8 meV in the second, and that gain is counted. One that runs out of steps may have up to 50 meV left. The size correction (after Kumagai and Oba) uses a static permittivity of 30 to 41 by axis."], "caution": "Some of these results are doubtful; see the notes after them.", "values": {"host_band_gap_eV": 0.55, "stable_charges": [0, -2], "further_charges_may_be_stable": true, "transition_levels": [{"charges": "0/-2", "above_valence_band_eV": 0.36, "below_conduction_band_eV": 0.19}]}, "structure": {"cell": {"a": 6.234, "b": 6.208, "c": 6.264, "beta": 111.93}, "sites": [["Rh", "4e", 0.2024, 0.0128, 0.1945], ["Sn", "4e", 0.3516, 0.6319, 0.1272], ["S", "4e", 0.1499, 0.1313, 0.8186]], "relaxed_in": "r²SCAN", "starting_structure": "a calculated one from the Alexandria database"}, "ground_state": {"method": "r²SCAN", "program": "our DFT code", "energy_above_hull_meV_per_atom": 0, "magnetic_order": "none"}, "notes_on_the_results": {"notes": ["VASP then ran HSE06 on three of the defect's structures and on the perfect cell, with the atoms held. Those are the states that were stable in r²SCAN or might become so, and the hybrid hasn't tested any other charge. The valence-band top is the perfect cell's highest level, moved by HSE06's own step from its k-point to the true top, and the gap of 0.6 eV is HSE06's by our DFT code. These values leave out spin–orbit coupling, which hardly changes the ground state's gap. The step from the perfect cell's highest filled level to the valence-band top is 0.40 eV, by two HSE06 runs in our DFT code on r²SCAN's structures: the perfect supercell at its one k-point, and the crystal's own cell on a k-mesh. Having only one k-point shifts that level, usually downwards through the exact exchange, and counting the step from it cancels that error.", "As the Fermi level rises through the gap, the defect's charge goes from 0 to −2. (0/−2) lies 0.36 eV above the valence-band top and 0.19 eV below the conduction-band bottom. It takes more than one electron at once, and there the charge −1 lies at most 0.19 eV higher (which is what a free electron adds to the charge of 0), so the size of any negative U isn't known. No positive state was found to be stable in the gap (though the crossing (+1/0) lies only 0.19 eV inside the valence band).", "Counting from the valence-band top, the study from r²SCAN's energies, in the same gap, has (0/−2) at 0.42 eV.", "At a charge of 0, its 3 nearest Rh (at first 2.34 to 2.41 Å away) move about 0.15 Å outwards, and its nearest Sn (at first 2.61 Å away) moves about 0.15 Å outwards. At a charge of −2, its 3 nearest Rh (at first 2.34 to 2.41 Å away) move about 0.15 Å outwards, and its nearest Sn (at first 2.61 Å away) moves about 0.5 Å inwards.", "That near the conduction-band bottom, and at so high a charge, (0/−2) may not lie in the gap at all, given the error of the correction for the cell's size.", "The remaining notes are on the crystal's structure and ground state.", "In r²SCAN, a gap as narrow as this crystal's is often half the real one, or less."]}, "run_times": {"this_property": ["Our DFT code, r²SCAN single point (12 atoms, 40 k-points): 14 s on 4 vCPUs (Intel Xeon Platinum 8175M).", "Our DFT code, HSE06 single point with band energies, 2 runs (12 atoms, 72 k-points): 3.5 min (bands at 5 k-points) and 3.7 min (bands at 7 k-points) on 16 vCPUs.", "Our DFT code, HSE06 single point (12 atoms, 72 k-points): 1.9 min on 16 vCPUs (AMD EPYC).", "Our DFT code, r²SCAN single point with band energies (12 atoms, 90 k-points, bands at 4 k-points): 6 s on 16 vCPUs (AMD EPYC).", "Our DFT code, r²SCAN DFPT Γ-point phonons, permittivity and Born charges with their ground state (12 atoms, 180 k-points, 8×8×8 k-mesh for the density and further k-points of its own for the field's response): 4.0 min on 16 vCPUs (AMD EPYC).", "pydefect, finite-size charge corrections, 14 runs: 2 to 3 s each on 4 vCPUs (AMD EPYC), summing to 30 s.", "Our DFT code, HSE06 single point of the perfect supercell for the step to the valence-band top (72 atoms, 1 k-point): 2.3 min on 16 vCPUs (Intel Xeon).", "Our DFT code, HSE06 single point with band edges for the step to the valence-band top (12 atoms, 100 k-points): 2.8 min on 16 vCPUs (Intel Xeon).", "Its runs, timed or not, include those on the perfect crystal, and the semilocal search for the defect's structures."]}}